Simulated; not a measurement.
{"formula": "ScTiCu4Sn2", "space_group": "P4/mmm", "property": "relaxed structure and formation energy", "method": {"name": "r²SCAN", "program": "dft", "known_error": "On alloys and other crystals with few anions or none in our tests, it missed measured formation enthalpies by 0.05 eV per atom and volumes by 1.5% on average. Its competing phases and elements may have used any of our builds. Put on one zero, their energies agreed within 0.13 meV per atom in nine of ten, but about one magnetic run in fifty ended in another state."}, "notes": ["A learned potential took the relaxation's first steps, and DFT finished it. No distortion of lower symmetry was looked for, except any that an order of spins or orbitals brings, so the crystal may be unstable against one.", "The values with spin–orbit coupling rest on a further run, with no atom moved and the spins started along c. All the others leave it out.", "The hull is built from a list of measured and predicted phases of these elements, in the same method. Most of those were relaxed by a learned potential and then loosely by DFT, which in a few left the potential's cell as it was.", "In our tests the cohesive energies of 22 transition metals missed by 0.4 eV per atom on average, and a compound carries its elements' errors in proportion.", "The states at the Fermi level are averaged over about 0.1 eV.", "A label such as Sn1 counts that element's sites, in the structure's order.", "Our list of phases has no other structure of this formula, so none was compared.", "r²SCAN puts grey tin, the reference for Sn, about 0.1 eV per atom too far below white tin, the metal (against the real difference in Mehl et al., arXiv:2010.07168). So a metal's formation energy can be about 0.1 eV too high for each Sn atom, as our fit to measured intermetallics also finds, with a wide scatter. That changes its energy above the hull only where elemental Sn is a competing phase."], "caution": "Some of these results are doubtful; see the notes after them.", "structure": {"cell": {"a": 4.46, "c": 6.285}, "sites": [["Sc", "1a", 0, 0, 0], ["Ti", "1d", 0.5, 0.5, 0.5], ["Cu", "4i", 0, 0.5, 0.2583], ["Sn", "1b", 0, 0, 0.5], ["Sn", "1c", 0.5, 0.5, 0]], "relaxed_in": "r²SCAN", "before_relaxation": {"source": "a calculated one from the Open Quantum Materials Database", "space_group": "P4/mmm", "cell": {"a": 4.473, "c": 6.354}, "sites": [["Sc", "1a", 0, 0, 0], ["Ti", "1d", 0.5, 0.5, 0.5], ["Cu", "4i", 0, 0.5, 0.2569], ["Sn", "1b", 0, 0, 0.5], ["Sn", "1c", 0.5, 0.5, 0]]}}, "values": {"formation_energy_eV_per_atom": -0.203, "energy_above_hull_meV_per_atom": 117, "cohesive_energy_eV_per_atom": 4.05, "band_gap_eV": 0.0, "states_at_fermi_level_per_eV_per_atom": 0.37, "unenhanced_sommerfeld_coefficient_mJ_per_K2_per_mol_of_atoms": 0.87, "density_g_per_cm3": 7.76, "volume_Å3_per_atom": 15.63, "magnetic_order": "antiferromagnetic", "kind_of_order_is_decided_in_this_method": true, "net_moment_μB_per_formula_unit": 0.0, "formation_energy_with_spin_orbit_eV_per_atom": -0.201, "band_gap_with_spin_orbit_eV": 0.0, "states_at_fermi_level_with_spin_orbit_per_eV_per_atom": 0.37, "dimensions_of_bonding": 3, "is_polar": false, "nearest_neighbours_Å": {"Cu–Sn": 2.7, "Ti–Cu": 2.7, "Sc–Cu": 2.76}, "neighbours": {"Sc": "8 Cu at 2.76 Å and 6 Sn (2 at 3.14 and 4 at 3.15 Å)", "Ti": "8 Cu at 2.70 Å and 6 Sn (2 at 3.14 and 4 at 3.15 Å)", "Cu": "2 Ti at 2.70 Å, 4 Sn (2 at 2.70 and 2 at 2.76 Å), 2 Sc at 2.76 Å and 6 Cu (1 at 3.04, 4 at 3.15 and 1 at 3.25 Å)", "Sn1": "8 Cu at 2.70 Å, 2 Sc at 3.14 Å and 4 Ti at 3.15 Å", "Sn2": "8 Cu at 2.76 Å, 2 Ti at 3.14 Å and 4 Sc at 3.15 Å"}, "lowest_mixture_of_other_formulas": [{"formula": "ScCuSn", "space_group": "F-43m", "share_of_atoms": 0.375, "formation_energy_eV_per_atom": -0.607, "structure_is_by_analogy": true}, {"formula": "Cu", "share_of_atoms": 0.375}, {"formula": "Ti6Sn5", "space_group": "P6_3/mmc", "share_of_atoms": 0.172, "formation_energy_eV_per_atom": -0.397, "structure_is_from": "the Materials Project"}, {"formula": "Ti2Sn3", "space_group": "Cmce", "share_of_atoms": 0.078, "formation_energy_eV_per_atom": -0.303, "structure_is_from": "the Materials Project"}], "energy_above_that_mixture_meV_per_atom": 117}, "notes_on_the_results": {"notes": ["The formation energy is relative to hcp Sc (ferromagnetic in r²SCAN, unlike the real metal; the moments lower that metal by about 40 meV per Sc atom), ω-Ti (lower in r²SCAN than its usual form), fcc Cu and grey Sn.", "Only some starts reach its moments, and DFT often gives such a metal moments that the real one lacks, so this one's may not be real."]}, "run_times": {"relaxation_and_ground_state": ["The learned potential PET-MAD, first guess at the structure, which DFT may not use (8 atoms): 21 s on 4 vCPUs (Intel Xeon).", "r²SCAN single point, 10 runs: from 6 s (8 atoms, 72 k-points, spin-polarised) to 43 s (16 atoms, 128 k-points, spin-polarised, light settings) on 4 vCPUs (Intel Xeon), summing to 3.0 min.", "r²SCAN single point, 3 runs (16 atoms, spin-polarised): from 13 s to 16 s (both of those: 128 k-points, light settings) on 16 vCPUs (Intel Xeon), summing to 42 s.", "r²SCAN relaxation, 7 runs: from 9 s (8 atoms, 720 k-points, 6 steps) to 38 s (16 atoms, 360 k-points, spin-polarised, 4 steps) on 16 vCPUs (Intel Xeon), summing to 1.9 min.", "r²SCAN single point with band energies (16 atoms, 360 k-points, bands at 100 k-points, spin-polarised): 53 s on 16 vCPUs (Intel Xeon).", "r²SCAN single point with density of states (16 atoms, 5×5×5 k-mesh, 10×10×10 k-mesh for the density of states, spin-polarised): 16 s on 16 vCPUs (Intel Xeon).", "r²SCAN+SOC single point with density of states (16 atoms, 5×5×5 k-mesh, 10×10×10 k-mesh for the density of states): 83 s on 16 vCPUs (Intel Xeon).", "Together these used 96 vCPU-minutes."]}}